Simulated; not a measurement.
{"formula": "CdMoF6", "space_group": "R-3", "property": "band gap", "method": {"name": "HSE06, without phonons or spin–orbit coupling", "program": "dft", "known_error": "In our one test on a magnet of a 4d or 5d metal HSE06's gap was about 2 eV wider than the measured one, and in 44 magnetic insulators of 3d metals it missed by 0.7 eV on average."}, "notes": ["The least direct gap is taken within one spin.", "An atomic sphere holds only a third to three quarters of a 4d or 5d ion's spin.", "Coordinates of k are in the reciprocal axes of the conventional cell.", "The remaining notes are on the crystal's structure and ground state.", "The gap in r²SCAN+U may be too narrow, but a U on Mo or W can also open a gap in a crystal that is really a metal.", "r²SCAN+U can choose the wrong magnetic order, or give one to a crystal that really has none."], "caution": "The crystal's structure or ground state is in some doubt; see the notes after the results.", "structure": {"cell": {"a": 5.215, "c": 15.041}, "sites": [["Cd", "3a", 0, 0, 0], ["Mo", "3b", 0, 0, 0.5], ["F", "18f", 0.027, 0.3709, 0.2453]], "relaxed_in": "r²SCAN+U (U = 2.7 eV on Mo)", "starting_structure": "a calculated one, made by putting other elements into a structure from the Materials Project or the Crystallography Open Database and relaxing it with the learned potential PET-OMat"}, "values": {"band_gap_eV": 2.27, "gap_type": "indirect", "valence_top_at": "Γ", "conduction_bottom_at": "zone-boundary point k = (0.5, 0, 0.5)", "least_direct_gap_eV": 2.3, "least_direct_gap_at": "Γ", "sizes_of_the_largest_moments_within_atomic_spheres_μB": {"Mo": 1.12}}, "ground_state": {"method": "r²SCAN+U", "program": "dft", "energy_above_hull_meV_per_atom": 0, "band_gap_eV": 1.91, "magnetic_order": "ferromagnetic", "kind_of_order_is_decided_in_this_method": false}, "notes_on_the_results": {"notes": ["Both edges belong to the majority spin.", "The remaining notes are on the crystal's structure and ground state.", "The magnetic order is undecided, since the lowest states are too close to rank with confidence.", "The gap depends on the order: in r²SCAN+U and on the same k-points, another state, with opposed spins and no net moment, has a gap that is 0.06 eV wider."]}, "run_times": {"this_property": ["HSE06 single point with band energies, 2 runs (8 atoms, 4×4×4 k-mesh, bands at 1 k-point, spin-polarised): 15 to 16 s each on 16 vCPUs (AMD EPYC).", "PBEsol+U single point, 2 runs (8 atoms, 25 k-points, spin-polarised): 3 s each on 4 vCPUs (AMD EPYC).", "PBEsol+U search for the lowest filling of the orbitals (8 atoms, 25 k-points, spin-polarised, light settings): 7 s on 4 vCPUs (AMD EPYC).", "Together these used 9.1 vCPU-minutes."]}}